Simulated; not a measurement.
{"formula": "MnTiWO6", "space_group": "P-31c", "property": "infrared spectrum", "method": {"name": "r²SCAN+U (U = 1.7 eV on Mn, 1.4 eV on Ti and 3 eV on W), from the harmonic vibrations at Γ and the Born charges, with those charges from Berry phases, and with the electronic permittivity in HSE06", "program": "dft", "known_error": "In our tests of r²SCAN on 200 measured infrared and Raman lines of 41 crystals, half of the frequencies were within 1.6% and nine in ten within 7%, soft ones worst, but no intensity was compared with a measurement; none of those tests was on a magnet."}, "notes": ["In our tests HSE06's electronic permittivity was 5% below the measured one in MnO, and 7 to 25% below PBEsol+U's in four oxides.", "By symmetry, the optical modes are 3A1g + 8Eg, seen in Raman spectra alone; 5A2u + 9Eu, seen in infrared spectra alone; and 4A1u + 5A2g, seen in neither.", "Only a few kinds of bond are examined in naming a mode's motion, so it may also stretch others.", "The lines are at their harmonic, transverse frequencies, and a negative one is imaginary. Stability away from Γ wasn't calculated. Intensities are areas, averaged over directions and for a mole of the formula as it's written. A relative one has the largest as 100, and is null where symmetry forbids the line. Brackets give the direction of the field that is absorbed. Only the main shares of the kinetic energy are given.", "The values leave out spin–orbit coupling.", "The remaining notes are on the crystal's structure and ground state.", "In our tests on oxides of divalent Mn or Ni, the gap in r²SCAN with a U was mostly too narrow, by up to 1.8 eV.", "r²SCAN+U can choose the wrong magnetic order, or give one to a crystal that really has none."], "caution": "Some of these results are doubtful; see the notes after them.", "values": {"infrared_active_lines": 14, "strongest_line_cm-1": null, "as_calculated_for_the_unstable_structure": {"strongest_line_cm-1": 234, "its_intensity_km_per_mol": 5393, "total_intensity_km_per_mol": 12686, "highest_polar_longitudinal_frequency_cm-1": 767, "lines": [{"frequency_cm-1": -86, "symmetry": "A2g", "relative_intensity": null, "raman_active": false, "kinetic_energy": "W 56%, Ti 44%"}, {"frequency_cm-1": -84, "symmetry": "A2u (∥ c)", "relative_intensity": 0, "raman_active": false, "kinetic_energy": "Ti 60%, W 34%"}, {"frequency_cm-1": 75, "symmetry": "Eg", "relative_intensity": null, "raman_active": true, "kinetic_energy": "W 58%, O 27%"}, {"frequency_cm-1": 132, "symmetry": "A2g", "relative_intensity": null, "raman_active": false, "kinetic_energy": "Ti 37%, W 33%, O 30%"}, {"frequency_cm-1": 147, "symmetry": "Eu (⊥ c)", "relative_intensity": 4, "raman_active": false, "kinetic_energy": "Mn 92%"}, {"frequency_cm-1": 169, "symmetry": "A2u (∥ c)", "relative_intensity": 6, "raman_active": false, "kinetic_energy": "Mn 79%, O 17%"}, {"frequency_cm-1": 176, "symmetry": "Eu (⊥ c)", "relative_intensity": 13, "raman_active": false, "kinetic_energy": "Mn 85%"}, {"frequency_cm-1": 214, "symmetry": "Eu (⊥ c)", "relative_intensity": 21, "raman_active": false, "kinetic_energy": "O 94%"}, {"frequency_cm-1": 217, "symmetry": "A1u", "relative_intensity": null, "raman_active": false, "kinetic_energy": "Mn 99%"}, {"frequency_cm-1": 234, "symmetry": "Eu (⊥ c)", "relative_intensity": 100, "raman_active": false, "kinetic_energy": "O 69%"}, {"frequency_cm-1": 234, "symmetry": "Eg", "relative_intensity": null, "raman_active": true, "kinetic_energy": "O 79%, W 18%"}, {"frequency_cm-1": 260, "symmetry": "Eg", "relative_intensity": null, "raman_active": true, "kinetic_energy": "O 92%"}, {"frequency_cm-1": 284, "symmetry": "A2u (∥ c)", "relative_intensity": 0, "raman_active": false, "kinetic_energy": "O 84%"}, {"frequency_cm-1": 308, "symmetry": "A2g", "relative_intensity": null, "raman_active": false, "kinetic_energy": "O 95%"}, {"frequency_cm-1": 350, "symmetry": "A1u", "relative_intensity": null, "raman_active": false, "kinetic_energy": "O 100%"}, {"frequency_cm-1": 354, "symmetry": "Eu (⊥ c)", "relative_intensity": 12, "raman_active": false, "kinetic_energy": "Ti 71%, W 19%"}, {"frequency_cm-1": 355, "symmetry": "Eg", "relative_intensity": null, "raman_active": true, "kinetic_energy": "Ti 70%, W 20%"}, {"frequency_cm-1": 375, "symmetry": "A1g", "relative_intensity": null, "raman_active": true, "kinetic_energy": "O 100%"}, {"frequency_cm-1": 422, "symmetry": "Eu (⊥ c)", "relative_intensity": 36, "raman_active": false, "kinetic_energy": "O 98%"}, {"frequency_cm-1": 436, "symmetry": "Eg", "relative_intensity": null, "raman_active": true, "kinetic_energy": "O 98%", "motion": "stretches Ti–O"}, {"frequency_cm-1": 445, "symmetry": "A2g", "relative_intensity": null, "raman_active": false, "kinetic_energy": "O 98%", "motion": "stretches Ti–O"}, {"frequency_cm-1": 448, "symmetry": "A2u (∥ c)", "relative_intensity": 3, "raman_active": false, "kinetic_energy": "O 93%", "motion": "stretches Ti–O"}, {"frequency_cm-1": 465, "symmetry": "Eg", "relative_intensity": null, "raman_active": true, "kinetic_energy": "O 100%"}, {"frequency_cm-1": 473, "symmetry": "Eu (⊥ c)", "relative_intensity": 5, "raman_active": false, "kinetic_energy": "O 100%", "motion": "stretches Ti–O"}, {"frequency_cm-1": 570, "symmetry": "A2u (∥ c)", "relative_intensity": 25, "raman_active": false, "kinetic_energy": "O 76%, Ti 16%", "motion": "stretches W–O"}, {"frequency_cm-1": 575, "symmetry": "Eg", "relative_intensity": null, "raman_active": true, "kinetic_energy": "O 98%", "motion": "stretches W–O"}, {"frequency_cm-1": 593, "symmetry": "Eu (⊥ c)", "relative_intensity": 8, "raman_active": false, "kinetic_energy": "O 98%", "motion": "stretches W–O"}, {"frequency_cm-1": 636, "symmetry": "Eg", "relative_intensity": null, "raman_active": true, "kinetic_energy": "O 94%", "motion": "stretches W–O"}, {"frequency_cm-1": 646, "symmetry": "Eu (⊥ c)", "relative_intensity": 2, "raman_active": false, "kinetic_energy": "O 95%", "motion": "stretches W–O"}, {"frequency_cm-1": 648, "symmetry": "A1g", "relative_intensity": null, "raman_active": true, "kinetic_energy": "O 100%", "motion": "stretches Ti–O"}, {"frequency_cm-1": 648, "symmetry": "A1u", "relative_intensity": null, "raman_active": false, "kinetic_energy": "O 99%", "motion": "stretches Ti–O"}, {"frequency_cm-1": 709, "symmetry": "A2g", "relative_intensity": null, "raman_active": false, "kinetic_energy": "O 78%", "motion": "stretches W–O"}, {"frequency_cm-1": 786, "symmetry": "A1g", "relative_intensity": null, "raman_active": true, "kinetic_energy": "O 100%", "motion": "stretches W–O"}, {"frequency_cm-1": 787, "symmetry": "A1u", "relative_intensity": null, "raman_active": false, "kinetic_energy": "O 100%", "motion": "stretches W–O"}]}}, "structure": {"cell": {"a": 5.079, "c": 9.189}, "sites": [["Mn", "2b", 0, 0, 0], ["Ti", "2c", "1/3", "2/3", 0.25], ["W", "2d", "2/3", "1/3", 0.25], ["O", "12i", 0.006, 0.3613, 0.6363]], "relaxed_in": "r²SCAN+U (U = 1.7 eV on Mn, 1.4 eV on Ti and 3 eV on W)", "starting_structure": "a calculated one from the Alexandria database"}, "ground_state": {"method": "r²SCAN+U", "program": "dft", "energy_above_hull_meV_per_atom": 61, "magnetic_order": "antiferromagnetic"}, "notes_on_the_results": {"notes": ["No line or strength counts as a value, since the structure is unstable.", "The Born charges, as means over directions and each element's atoms, are 2.84 for Mn, 5.31 for Ti, 7.55 for W and −2.62 for O. A line's dipole needn't follow from the mean Born charges, since their principal values run from 2.72 to 6.61 for Ti, from 4.89 to 8.89 for W and from −4.24 to −1.06 for O.", "An imaginary frequency means that in r²SCAN+U the crystal would distort along that vibration. Moving the atoms along the vibration at 86i cm⁻¹ would lower the space group to P-3."]}, "run_times": {"this_property": ["r²SCAN+U finite-difference Γ-point phonons with their ground state (18 atoms, 75 k-points, spin-polarised): 3.4 min on 16 vCPUs (Intel Xeon).", "r²SCAN+U single point with Berry-phase polarisation, 10 runs (18 atoms, 144 k-points, spin-polarised): 11 to 53 s each on 16 vCPUs, summing to 4.8 min.", "HSE06 single point (18 atoms, 32 k-points, spin-polarised): 20 s on 16 vCPUs (AMD EPYC).", "HSE06 DFPT permittivity and Born charges with their ground state (18 atoms, 32 k-points, further k-points of its own for the field's response, spin-polarised): 6.9 min on 32 vCPUs (Intel Xeon).", "Together these used 5.9 vCPU-hours."]}}